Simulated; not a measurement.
{"formula": "BaReH9", "space_group": "P6_3/mmc", "property": "surface energy and band edges", "of": {"face": "(1 0 -1 0)", "termination": "H, with 4 H at 1.06 Å, Re at 1.66 Å and 2 H at 2.49 Å beneath it as cut"}, "method": {"name": "r²SCAN on a slab, with HSE06 for the band edges that are marked so", "program": "dft", "known_error": "In our tests on ten faces, ionisation energies were on average 0.4 eV off in HSE06 and 0.8 in r²SCAN, and up to 1.1 and 1.7 too low (MgO), and seven faces' affinities 0.3 and 0.4 eV off on average, and up to 0.9 and 1.2; the surface energy is untested."}, "notes": ["The band edges are the crystal's own, and leave out the face's states in the gap.", "The cut isn't flat, but goes round some atoms.", "The cut breaks 23.9 Ba–H (2.77 to 2.89 Å) bonds per nm², for the two new faces together.", "The slab is bare and stoichiometric. A learned potential (PET-OMat) chose its cut and starting positions, from which r²SCAN relaxed it, with its middle held. A reconstruction may have been missed.", "The remaining notes are on the crystal's structure and ground state.", "The gap in r²SCAN is typically 20 to 30% too narrow, by our tests.", "With spin–orbit coupling a gap in r²SCAN is usually too narrow, so it needn't be nearer the real one than the gap without."], "structure": {"cell": {"a": 5.202, "c": 9.664}, "sites": [["Ba", "2a", 0, 0, 0], ["Re", "2c", "1/3", "2/3", 0.25], ["H", "6h", 0.1493, 0.2986, 0.25], ["H", "12k", 0.4672, 0.9344, 0.1262]], "relaxed_in": "r²SCAN", "starting_structure": "a calculated one from the Materials Project", "slab": {"atoms": 110, "thickness_A": 22.5, "surface_cell": {"a": 5.2, "b": 9.66, "gamma": 90.0}}}, "values": {"surface_energy_J_per_m2": 0.34, "ionisation_energy_eV": 7.74, "electron_affinity_eV": 3.42, "ionisation_energy_hse06_eV": 8.19, "electron_affinity_hse06_eV": 3.16, "gap_at_face_eV": 3.94, "filled_surface_states_above_valence_top_eV": 0.38, "tensile_surface_stress_averaged_over_directions_N_per_m": -0.1, "outer_atoms_move_out_from_slab_middle_A": {"H": -0.27}}, "ground_state": {"method": "r²SCAN", "program": "dft", "energy_above_hull_meV_per_atom": 0, "magnetic_order": "none"}, "notes_on_the_results": {"notes": ["The values leave out spin–orbit coupling, which takes the crystal's gap from 4.32 to 4.07 eV, and can move both band edges."]}, "run_times": {"this_property": ["The learned potential PET-OMat, first guess at the structure, which DFT may not use (22 atoms): 9 s on 4 vCPUs (AMD EPYC).", "The learned potential PET-OMat, screening and relaxations of candidate slabs, 5 runs: from 7 s (at most 128 atoms) to 5.0 min (at most 128 atoms, 9 faces) on 16 vCPUs, summing to 14 min.", "r²SCAN relaxation in a fixed cell, 6 runs (cell with vacuum): from 37 s (110 atoms, 8 k-points, 5 steps) to 2.0 min (198 atoms, 4 k-points, 6 steps) on 16 vCPUs (Intel Xeon), summing to 7.3 min.", "r²SCAN single point, 10 runs: from 6 s (66 atoms, 6 k-points, cell with vacuum) to 81 s (198 atoms, 6 k-points, cell with vacuum) on 16 vCPUs, summing to 5.5 min.", "r²SCAN single point, 2 runs (22 atoms): 9 s (64 k-points) and 11 s (72 k-points) on 4 vCPUs (Intel Xeon).", "r²SCAN single point with band energies, 3 runs (cell with vacuum): from 21 s (110 atoms, 12 k-points, bands at 18 k-points) to 3.6 min (198 atoms, 6 k-points, bands at 12 k-points) on 16 vCPUs, summing to 4.5 min.", "r²SCAN single point with band energies, 2 runs (22 atoms, bands at 1 k-point): 6 s (32 k-points) and 6 s (48 k-points) on 4 vCPUs (Intel Xeon).", "HSE06 single point with band energies (22 atoms, 32 k-points, bands at 1 k-point): 14 s on 16 vCPUs (AMD EPYC).", "HSE06 single point, 3 runs (cell with vacuum): from 62 s (66 atoms, 6 k-points) to 2.7 min (132 atoms, 2 k-points) on 16 vCPUs (Intel Xeon), summing to 5.0 min.", "Together these used 9.8 vCPU-hours.", "These runs were for 3 cuts of its faces together."]}}